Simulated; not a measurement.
{"formula": "ScTe", "space_group": "P6_3/mmc", "property": "dilute substitutional solute", "of": {"solute": "Al"}, "method": {"name": "r²SCAN+rVV10 supercell, relaxed in a fixed cell and corrected for its strain", "program": "dft", "known_error": "In pure non-magnetic metals, plain r²SCAN missed 22 measured heats of solution by 0.13 eV on average and up to 0.5, 32 changes of volume by 0.6 Å³ and up to 3.8, with transition metals' the worst, and 18 bindings with a vacancy by 0.07 eV and up to 0.2, and all three heats at saturation were 0.3 to 0.7 eV too high; no compound was checked."}, "notes": ["One atom of Al took the place of one of Te or Sc in a supercell of 48 atoms that repeats every 10.7 Å, and the atoms were relaxed in the fixed cell. Each of two unlike sites was calculated.", "No site between the atoms was calculated. Each relaxation kept its starting symmetry, so a lower form with less would have been missed. Zero-point motion and the entropy of vibrations are left out.", "The values leave out spin–orbit coupling."], "values": {"replaces": "Te", "heat_of_solution_from_its_element_eV": -0.24, "chemical_potential_of_the_replaced_atom_for_that_heat_from_its_element_eV": -2.6, "heat_of_solution_at_saturation_eV": 0.59, "change_of_volume_Å3_per_solute_atom": -0.9}, "structure": {"cell": {"a": 4.116, "c": 6.902}, "sites": [["Sc", "2a", 0, 0, 0], ["Te", "2c", "1/3", "2/3", 0.25]], "relaxed_in": "r²SCAN+rVV10", "starting_structure": "a calculated one from the Materials Project"}, "ground_state": {"method": "r²SCAN+rVV10", "program": "dft", "energy_above_hull_meV_per_atom": 0, "magnetic_order": "none"}, "notes_on_the_results": {"notes": ["Its heat of solution on Te is −0.24 eV, counted from fcc Al (space group Fm-3m), so dissolving it gives off heat. That is for the growth of the host that favours the solute most, with a chemical potential, counted from the element at 0 K, of −2.60 eV for Te, in equilibrium with solid Sc₃Te₂ from Alexandria. It would be 2.19 eV on Sc, in the growth that favours each. So those differences aren't site preferences. In a growth in which the host is poorest in Te, the Al prefers the site of Te to that of Sc by 2.76 eV. In a growth in which the host is poorest in Sc, the Al prefers the site of Te to that of Sc by 2.10 eV. At saturation the heat on Te is 0.59 eV, with chemical potentials, counted from the elements at 0 K, of −0.64 eV for Al and −2.41 eV for Te, in equilibrium with solid ScAl₂ from the Materials Project and solid Sc₅Al₂Te₂ (structure by analogy). That heat depends on how stable solid Sc₅Al₂Te₂ really is, for which only a predicted structure was used. The higher that is, the less dissolves.", "Relaxing moves the nearest atoms: 6 Sc by 0.12 Å inwards on average. By the cell's stress and the host's bulk modulus, each atom of Al would shrink the crystal by 0.9 Å³, or 3% of a mean atom's volume. No moment was put on the solute.", "The remaining notes are on the crystal's structure and ground state.", "Another structure of this formula, a measured one (COD 2018282) in space group P6_3/mmc too but with its atoms arranged differently, lies 17 meV per atom above the crystal."]}, "run_times": {"this_property": ["Choice of a supercell: 3 s on 16 vCPUs (AMD EPYC).", "r²SCAN+rVV10 single point, 7 runs: from 20 s (4 atoms, 1,344 k-points) to 86 s (48 atoms, 112 k-points) on 16 vCPUs (AMD EPYC), summing to 5.9 min.", "r²SCAN+rVV10 relaxation in a fixed cell, 4 runs (48 atoms, 3×3×3 k-mesh): from 30 s (4 steps) to 55 s (3 steps) on 16 vCPUs (AMD EPYC), summing to 2.9 min.", "Together these used 2.3 vCPU-hours.", "Its runs, timed or not, include those on the perfect crystal, but not any shared ones behind its elements' energies and its competing phases."]}}